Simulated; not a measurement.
{"formula": "C24H32N10O10Zn", "space_group": "P-1", "property": "Bader charges", "method": {"name": "r²SCAN+rVV10, with Bader's analysis of the density", "program": "our DFT code", "known_error": "In our tests on over 100 crystals, our DFT code's and VASP's mean charges of an element differed by 0.01 e in the median, and by about 0.3 e at most, in perchlorates, where our DFT code's match a calculation with all the electrons."}, "notes": ["Sites are numbered by element in the order of the structure's list, and are given only where an element's atoms differ by 0.05 e or more.", "A Bader charge is not an oxidation state: in a salt it's usually smaller, and in an alloy it also counts how the atoms share the space.", "Our own script averages the atoms' charges, and gives any maximum of the density on a bond between two like atoms of a non-metal or metalloid to those atoms.", "The remaining notes are on the crystal's structure and ground state.", "In a crystal of molecules, the gap in r²SCAN+rVV10 was typically 35 to 45% narrower than by G₀W₀ in our tests."], "structure": {"cell": {"a": 8.664, "b": 9.215, "c": 9.719, "alpha": 104.62, "beta": 100.4, "gamma": 107.32}, "sites": [["Zn", "1a", 0, 0, 0], ["C", "2i", 0.0634, 0.5152, 0.3496], ["C", "2i", 0.1191, 0.5802, 0.731], ["C", "2i", 0.1394, 0.6751, 0.3602], ["C", "2i", 0.1598, 0.4447, 0.4202], ["C", "2i", 0.2006, 0.3857, 0.0618], ["C", "2i", 0.2886, 0.8394, 0.0999], ["C", "2i", 0.3084, 0.7553, 0.437], ["C", "2i", 0.3265, 0.5346, 0.4957], ["C", "2i", 0.3356, 0.2342, 0.1098], ["C", "2i", 0.3586, 0.0894, 0.1196], ["C", "2i", 0.3685, 0.4785, 0.1093], ["C", "2i", 0.4603, 0.9085, 0.158], ["O", "2i", 0.0287, 0.9536, 0.7763], ["O", "2i", 0.1737, 0.7264, 0.7406], ["O", "2i", 0.2063, 0.5086, 0.7828], ["O", "2i", 0.2298, 0.2054, 0.7242], ["O", "2i", 0.2668, 0.1127, 0.45], ["N", "2i", 0.1809, 0.2334, 0.0629], ["N", "2i", 0.2257, 0.9532, 0.0762], ["N", "2i", 0.402, 0.6869, 0.503], ["N", "2i", 0.4524, 0.3805, 0.1394], ["N", "2i", 0.4979, 0.9328, 0.8307], ["H", "2i", 0.079, 0.8702, 0.7587], ["H", "2i", 0.0696, 0.7373, 0.3101], ["H", "2i", 0.1037, 0.0487, 0.7594], ["H", "2i", 0.1051, 0.3227, 0.4196], ["H", "2i", 0.0947, 0.4187, 0.0261], ["H", "2i", 0.1778, 0.0961, 0.3639], ["H", "2i", 0.2082, 0.3058, 0.7431], ["H", "2i", 0.2361, 0.1748, 0.6207], ["H", "2i", 0.2089, 0.7158, 0.0734], ["H", "2i", 0.3735, 0.1861, 0.4455], ["H", "2i", 0.3699, 0.8799, 0.4458], ["H", "2i", 0.402, 0.4822, 0.554], ["H", "2i", 0.3765, 0.8467, 0.795], ["H", "2i", 0.4359, 0.6023, 0.1236], ["H", "2i", 0.4167, 0.5872, 0.8302], ["H", "2i", 0.4447, 0.1392, 0.8083]], "relaxed_in": "r²SCAN+rVV10", "starting_structure": "a measured one from the Crystallography Open Database"}, "values": {"mean_charges_e": {"Zn": 1.36, "C": 0.56, "O": -1.27, "N": -1.33, "H": 0.35}, "charges_of_unlike_sites_e": {"C1": -0.03, "C2": 1.74, "C3": -0.03, "C4": -0.02, "C5": 0.48, "C6": 0.47, "C7": 0.55, "C8": 0.54, "C9": 1.1, "C10": 1.1, "C11": 0.4, "C12": 0.37, "N1": -1.3, "N2": -1.29, "N3": -1.32, "N4": -1.37, "N5": -1.36, "H1": 0.64, "H2": 0.09, "H3": 0.65, "H4": 0.09, "H5": 0.07, "H6": 0.62, "H7": 0.63, "H8": 0.64, "H9": 0.07, "H10": 0.62, "H11": 0.09, "H12": 0.07, "H13": 0.56, "H14": 0.12, "H15": 0.56, "H16": 0.15}, "mean_basin_volumes_Å3": {"Zn": 9.4, "C": 9.2, "O": 17.9, "N": 14.0, "H": 4.1}}, "ground_state": {"method": "r²SCAN+rVV10", "program": "our DFT code", "energy_above_hull_meV_per_atom": 154, "magnetic_order": "none"}, "notes_on_the_results": {"notes": ["The remaining notes are on the crystal's structure and ground state.", "Its volume ends 8% smaller than in the measured structure from which it began. The calculation leaves out thermal and zero-point expansion."]}, "run_times": {"this_property": ["Our DFT code, r²SCAN+rVV10 single point with Bader charges (77 atoms, 64 k-points): 76 s on 16 vCPUs (Intel Xeon)."]}}